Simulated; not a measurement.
{"formula": "MgPtAu2O4", "space_group": "P2/m", "property": "Seebeck coefficient against doping and temperature", "of": {"carriers": "holes"}, "method": {"name": "Boltzmann equation at a constant relaxation time, on HSE06's bands with spin–orbit coupling, as our own script fitted them to its levels and r²SCAN's", "program": "The DFT code and BoltzTraP2 26.3.1", "known_error": "In our tests on five undoped semimetals at 300 K, it had the wrong sign in two, and missed the measured coefficients by 8 to 79 μV/K, while it gave another, Fe₂VAl, a false gap of about 1 eV. In later tests with the DFT code on ScAs and WSi₂, whose bands overlap by over 1 eV, it had the right signs, and missed their small coefficients by up to 7 μV/K. In our tests on 16 doped crystals with gaps under 1 eV in r²SCAN, it missed 66 measured coefficients by 20 μV/K in the median, and nine in ten by under 70."}, "notes": ["BoltzTraP2 interpolated the bands from 598 k-points that symmetry leaves distinct, and misses further points near the edges by about 1 meV.", "Each mass is that of one parabolic band with as many holes and the same conductivity or Seebeck coefficient. Those are of the holes alone, and count the undoped crystal's own among them.", "While one sign of carrier conducts, the coefficient depends on how the relaxation time changes with energy, and not on its length. The second set of values has scattering in proportion to the density of states, which in doped crystals missed measurements by more, nearly always falling short, and sometimes had the wrong sign.", "Doping only moves the Fermi level in the static crystal's bands, which is crude at 10²¹ per cm³. Phonon drag and polarons are left out, and whether the crystal can be so doped or so heated isn't calculated."], "caution": "Some of these results are doubtful; see the notes after them.", "values": {"net_doping_per_cm3": [1e+18, 1e+19, 1e+20, 1e+21], "seebeck_coefficient_microvolt_per_K": {"300 K": [412, 221, 78, 24], "600 K": [509, 315, 143, 59], "900 K": [302, 373, 199, 95]}, "seebeck_coefficient_with_scattering_by_density_of_states_microvolt_per_K": {"300 K": [357, 170, 35, -22], "600 K": [444, 250, 79, -23], "900 K": [395, 301, 120, -8]}, "seebeck_coefficient_by_axis_microvolt_per_K": {"best conducting": {"300 K": [413, 223, 80, 19], "600 K": [513, 319, 147, 42], "900 K": [368, 376, 198, 70]}, "second": {"300 K": [409, 218, 74, 42], "600 K": [504, 310, 139, 105], "900 K": [316, 380, 210, 153]}, "third": {"300 K": [406, 214, 64, 15], "600 K": [482, 294, 114, 39], "900 K": [-168, 306, 160, 62]}}, "conductivity_over_relaxation_time_1e18_per_ohm_m_s": {"300 K": [0.074, 0.73, 6.4, 34], "600 K": [0.066, 0.65, 5.9, 33], "900 K": [0.11, 0.57, 5.1, 31]}, "conductivity_over_relaxation_time_by_axis_1e18_per_ohm_m_s": {"best conducting": {"300 K": [0.15, 1.5, 13, 75], "600 K": [0.13, 1.3, 12, 69], "900 K": [0.21, 1.2, 11, 61]}, "second": {"300 K": [0.06, 0.59, 5.0, 24], "600 K": [0.052, 0.51, 4.5, 27], "900 K": [0.083, 0.44, 4.0, 29]}, "third": {"300 K": [0.014, 0.14, 1.1, 2.5], "600 K": [0.012, 0.11, 0.91, 2.6], "900 K": [0.032, 0.089, 0.71, 2.6]}}, "undoped_seebeck_coefficient_microvolt_per_K": {"600 K": 166, "900 K": 92}, "undoped_seebeck_coefficient_with_scattering_by_density_of_states_microvolt_per_K": {"600 K": 503, "900 K": 340}, "undoped_seebeck_coefficient_by_axis_microvolt_per_K": {"best conducting": {"600 K": 301, "900 K": 201}, "second": {"600 K": 76, "900 K": 21}, "third": {"600 K": -270, "900 K": -260}}, "undoped_conductivity_over_relaxation_time_1e18_per_ohm_m_s": {"600 K": 0.0042, "900 K": 0.087}, "undoped_conductivity_over_relaxation_time_by_axis_1e18_per_ohm_m_s": {"best conducting": {"600 K": 0.0075, "900 K": 0.16}, "second": {"600 K": 0.0033, "900 K": 0.067}, "third": {"600 K": 0.0017, "900 K": 0.035}}, "undoped_carriers_of_each_sign_per_cm3": {"600 K": 4e+16, "900 K": 9.5e+17}, "fermi_level_below_the_valence_band_top_eV": {"300 K": [-0.06, 0.01, 0.13, 0.43], "600 K": [-0.18, -0.05, 0.1, 0.4], "900 K": [-0.29, -0.14, 0.06, 0.36]}, "conductivity_mass_in_electron_masses": {"300 K": [0.38, 0.39, 0.44, 0.84], "600 K": [0.43, 0.43, 0.48, 0.85], "900 K": [0.5, 0.5, 0.55, 0.91]}, "seebeck_mass_in_electron_masses": {"300 K": [0.53, 0.53, 0.58, 0.8], "600 K": [0.57, 0.58, 0.62, 1.0], "900 K": [0.64, 0.64, 0.69, 1.1]}, "highest_power_factor_over_relaxation_time_1e10_W_per_m_K2_s": {"300 K": 4.3, "600 K": 12, "900 K": 28}, "doping_at_that_power_factor_per_cm3": {"300 K": 4e+19, "600 K": 1e+20, "900 K": 1e+21}, "seebeck_coefficient_at_that_power_factor_microvolt_per_K": {"300 K": 129, "600 K": 130, "900 K": 95}, "with_a_coefficient_of_at_least_100_microvolt_per_K": {"highest_power_factor_over_relaxation_time_1e10_W_per_m_K2_s": {"900 K": 26}, "doping_at_that_power_factor_per_cm3": {"900 K": 7e+20}, "seebeck_coefficient_at_that_power_factor_microvolt_per_K": {"900 K": 101}}, "gap_of_these_bands_eV": 0.75}, "structure": {"cell": {"a": 5.358, "b": 3.121, "c": 6.373, "beta": 106.46}, "sites": [["Mg", "1a", 0, 0, 0], ["Pt", "1e", 0.5, 0.5, 0], ["Au", "1f", 0, 0.5, 0.5], ["Au", "1g", 0.5, 0, 0.5], ["O", "2m", 0.3981, 0, 0.1625], ["O", "2n", 0.115, 0.5, 0.8354]], "relaxed_in": "r²SCAN", "starting_structure": "a calculated one, made by putting other elements into a structure from the Materials Project or the Crystallography Open Database and relaxing it with the learned potential PET-OMat"}, "ground_state": {"method": "r²SCAN", "program": "dft", "energy_above_hull_meV_per_atom": 0, "magnetic_order": "none"}, "notes_on_the_results": {"notes": ["The bands are r²SCAN's, corrected by a fit to HSE06's own levels at 52 k-points. Near the edges the fit misses a point that is left out of it by about 4 meV, on average.", "The bands have a gap of 0.75 eV, against a gap of 0.11 eV in r²SCAN with spin–orbit coupling. HSE06 was made self-consistent on a thin k-mesh, which can widen a narrow gap by about 0.05 eV.", "Within 0.3 eV of their top, the valence bands have maxima at the zone-boundary point k = (0.5, 0.5, −0.5) (one valley). Here k is in the reciprocal axes of the conventional cell. Valleys with a barrier of under 15 meV between them count as one.", "The undoped crystal's own electrons and holes change the coefficient by 10 μV/K or more up to 10¹⁸ per cm³ at 900 K, and the second set's often at heavier doping and lower temperature too. Those values hang on the gap, and on giving electrons and holes the same relaxation time.", "The undoped values hang on the gap, and the coefficient above all on the assumption that electrons and holes have the same relaxation time. At 600 K they hold only for a perfect crystal, since a real one's defects can outnumber so few carriers. At 300 K the gap is too wide for the sums to give them.", "The values without an axis are for grains of all orientations side by side. In so low a symmetry the axes are the conductivity's principal ones, which are found anew at each doping and temperature. It can conduct under 5% as well along the third as it does at best, so the coefficient there is of little use, and a few carriers of the other sign can set it.", "The highest power factor is sought among the dopings of 10¹⁷ to 10²¹ per cm³ that give the coefficient the carriers' own sign, and leave the Fermi level within 0.5 eV of the gap. At 900 K it is still rising at one of those limits. At 900 K its coefficient is under 100 μV/K in size, so the carriers' own conduction of heat would leave a poor thermoelectric.", "The remaining notes are on the crystal's structure and ground state.", "In r²SCAN, a gap as narrow as this crystal's is often half the real one, or less."]}, "run_times": {"this_property": ["r²SCAN+SOC single point with band energies, 8 runs (8 atoms, 168 k-points): from 9 s (bands at 18 k-points) to 21 s (bands at 104 k-points) on 16 vCPUs (AMD EPYC), summing to 2.1 min.", "Gaussian-process model of a hybrid's correction to the bands, 3 runs: 1 s each on 4 vCPUs, summing to 3 s.", "HSE06+SOC single point with band energies, 2 runs (8 atoms, 48 k-points, light settings): 33 s (bands at 15 k-points) and 41 s (bands at 19 k-points) on 16 vCPUs (AMD EPYC).", "BoltzTraP2, band interpolation and Boltzmann transport (8 atoms, 4 bands, 598 irreducible k-points): 7 s on 4 vCPUs (Intel Xeon).", "BoltzTraP2, band interpolation and search for valleys (8 atoms, 4 bands, 598 irreducible k-points): 5 s on 4 vCPUs (Intel Xeon).", "Together these used 54 vCPU-minutes."]}}